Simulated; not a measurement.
{"formula": "WOTe7Cl5", "space_group": "Pcca", "property": "effective masses", "method": {"name": "r²SCAN+rVV10 without spin–orbit coupling or phonons, as the bare bands' conductivity masses, averaged over each edge's carriers at 300 K", "program": "The DFT code and BoltzTraP2 26.3.1", "known_error": "We have no test on magnets or on bands as narrow as its holes', whose masses depend strongly on the functional, and whose real carriers often hop as small polarons."}, "notes": ["A carrier's mass is the harmonic mean over directions.", "The distance to the next band is the least at one k-point, among the states within 0.1 eV of the edge.", "Spin–orbit coupling on its heavy atoms can change the masses markedly.", "The moments are held in their order, which a real crystal may have lost at 300 K. Another order, even of nearly the same energy, can halve or double a heavy mass.", "Values are capped at 50 mₑ. A heavier mass is only rough, and the interpolation's noise can make it far too light.", "Coordinates of k are in the reciprocal axes of the conventional cell.", "The remaining notes are on the crystal's structure and ground state.", "r²SCAN+rVV10 can choose the wrong magnetic order, or give one to a crystal that really has none."], "caution": "Some of these results are doubtful; see the notes after them.", "structure": {"cell": {"a": 26.141, "b": 8.204, "c": 7.702}, "sites": [["W", "4d", 0.25, 0, 0.2124], ["O", "4d", 0.25, 0, 0.4863], ["Te", "4b", 0, 0.5, 0], ["Te", "8f", 0.0689, 0.2202, 0.0431], ["Te", "8f", 0.088, 0.2838, 0.4099], ["Te", "8f", 0.1406, 0.4254, 0.889], ["Cl", "4c", 0, 0.9733, 0.25], ["Cl", "8f", 0.1619, 0.0501, 0.7469], ["Cl", "8f", 0.2346, 0.2809, 0.2481]], "relaxed_in": "r²SCAN+rVV10", "starting_structure": "a calculated one from the Materials Project"}, "values": {"electron_mass_mₑ": 1.9, "electron_masses_by_direction_mₑ": {"along c": 0.63, "along b": "over 50", "along a": "over 50"}, "electron_density_of_states_mass_mₑ": 3.3, "effective_density_of_conduction_states_at_300_K_per_cm3": 1.5e+20, "conduction_bottom_at": "zone-boundary point k = (0.5, 0, 0)", "distance_to_the_next_conduction_band_of_its_spin_eV": 0.08, "hole_mass_mₑ": 12, "hole_masses_by_direction_mₑ": {"along b": 5.3, "along c": 21, "along a": 46}, "hole_density_of_states_mass_mₑ": 6.5, "effective_density_of_valence_states_at_300_K_per_cm3": 4.1e+20, "valence_top_at": "near k = (0.5, 0.5, 0.33)", "distance_to_the_next_valence_band_of_its_spin_eV": 0.0}, "ground_state": {"method": "r²SCAN+rVV10", "program": "dft", "energy_above_hull_meV_per_atom": 8, "magnetic_order": "antiferromagnetic"}, "notes_on_the_results": {"notes": ["Electrons, whose edge lies at the zone-boundary point k = (0.5, 0, 0): 0.63 mₑ along c, 520 along b and over 1800 along a, with a harmonic mean of 1.89. Their density-of-states mass, with all bands and valleys, is 3.29 mₑ. At the edge's own wavevector, the next band of its spin lies 0.25 eV higher. Among the states within 0.1 eV of the edge, that vertical distance falls to about 0.08 eV.", "HSE06 puts the valence top at zone-boundary point k = (0.5, 0, 0), so the holes' masses may differ from these.", "The gap of these bands, 0.61 eV, is well under HSE06's, 1.39, so their edges may be other states than the real ones, or have other shapes.", "The remaining notes are on the crystal's structure and ground state.", "Where a spin is spread over several atoms, as here, the gap in r²SCAN+rVV10 was typically about half of HSE06's in our tests."]}, "run_times": {"this_property": ["r²SCAN+rVV10 single point with band energies, 7 runs (56 atoms, 32 k-points, spin-polarised): from 2.6 min (bands at 13 k-points) to 29 min (bands at 160 k-points) on 16 vCPUs, summing to 1.7 h.", "BoltzTraP2, band interpolation and Boltzmann transport (56 atoms, 26 bands, 224 irreducible k-points): 3 s on 4 vCPUs (Intel Xeon).", "Together these used 27 vCPU-hours."]}}